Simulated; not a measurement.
{"material": "amorphous SiO₂/largely crystalline HfO₂ with an oxide layer of 75% Nd and 25% In", "family": "dipole layers between amorphous silica and largely crystalline hafnia", "design": {"dopant": "In", "codopant": "Nd", "share": 75}, "added_cations_1e14_per_cm2": {"In": 1.81, "Nd": 5.44}, "method": "Learned potentials made this structure. NEP89 quenched the two films, and PET-MAD relaxed them, and then, with every mass set to 25 u, melted the middle of the stack at 5000 K, held it at 3200 K for 4.5 ps, cooled it to 1400 K in 9 ps and then to 100 K, and relaxed it. r²SCAN in our DFT code at 500 eV (PAW, Γ point, dipole correction) then relaxed it for up to 12 steps, towards 0.12 eV/Å. Atoms tagged 0 stayed where the potentials put them, and those tagged 2 moved as one body. The undoped stacks' and crystalline oxides' values were calculated beforehand in our DFT code, with the same PAW files. A threshold shift is the vacuum step of a blank, which is the same stack with a layer of HfO₂, less this stack's. The learned potential is poor for open 4f shells, so it melted La in place of Nd, and only the DFT relaxation tells the two apart. There Nd is trivalent, with its 4f electrons held in the core, so their levels are left out of the gap.", "check_against_measurements": "This method missed its check: for six elements, differences between mean shifts were 0.32 V off, where 0.25 was allowed and predicting no change gives 0.44. That supports a large change's direction, and not its size. The other quantities are unchecked. No measured shift was compared for In. No measured shift was compared for Nd.", "limits": "There is no silicon channel, gate metal or fixed charge, and the layer was put at the interface by hand. The potentials have no explicit long-range electrostatics. PET-MAD's energies favour large dipoles more than r²SCAN's do, so it probably exaggerates differences between layers. The slab's free faces can set its gap. The melt's height is fixed by an assumed volume for each oxide, which the added thickness mostly repeats.", "note": "This is one small glass. Its step scatters from glass to glass by 0.6 to 1.2 V, depending on the layer, so only the mean of many is a prediction. A state's shares are as our DFT code divides it among the atoms, and another division would give other shares.", "caution": "Some of these results are doubtful; see the notes after them.", "zero_of_the_shifts": "The blank only adds HfO₂ to HfO₂, which should shift nothing, yet its vacuum step lies 0.26 ± 0.05 V from that of the stack with no layer, for an unknown cause. So the zero of these shifts is unsure by about that much, and those from the blank were mostly more negative than the measured ones.", "threshold_shift_of_all_cells_V": {"mean": -0.506, "standard_error": 0.07, "cells": 128, "mean_from_the_stack_with_no_layer": -0.242}, "r2SCAN": {"vacuum_step_hafnia_less_silica_eV": 0.744, "slab_gap_eV": 2.833, "highest_filled_state_shares": {"Si": 0.0, "O": 0.95, "Hf": 0.05, "Nd": 0.0, "In": 0.0}, "lowest_empty_state_shares": {"Si": 0.23, "O": 0.61, "Hf": 0.01, "Nd": 0.09, "In": 0.07}, "threshold_shift_V": -2.224, "largest_force_left_eV_per_angstrom": 0.07, "dopants": {"In": {"effective_coordination_number": 4.73, "oxygen_bond_angstrom": 2.122, "share_of_its_oxygens_on_Si": 0.56, "share_of_its_oxygens_on_Hf": 0.33}, "Nd": {"effective_coordination_number": 5.32, "oxygen_bond_angstrom": 2.403, "share_of_its_oxygens_on_Si": 0.44, "share_of_its_oxygens_on_Hf": 0.52}}, "Si_O_Si_bridges": 40, "oxygens_on_one_Si": 15, "O_O_bonds": 0}, "structure_from_the_learned_potentials": {"cell_angstrom": [10.5, 10.5, 29.0], "elements": "Si O Si O O O O O O Si O O Si O O O Si O O O Si O O O Si O O O O O Si O Si Si Si Si Si Si O O O O O Si Si O O O Si O O Si O Si Si O O Si O Si O O O O Si O O O O O Si O O Hf O O O O O O O O Hf Hf O Hf O O Hf O O O O O O O O O Hf Hf Hf Hf Hf Hf Hf O Hf O O O O O Hf Hf Hf Hf O O O Hf O O O Hf O O O Hf O O O O O Hf Hf O O O O Hf O Hf O O O Nd O O In O O O Nd O O Nd Nd O Nd In O Nd O O", "tags": "00101001100001000111111100000101000011100011011011010110011001000110111021122122111211212121211222121211122111121121221122221122221212211212122111111111111111111111", "positions_angstrom": [[4.132, 8.754, 5.709], [2.688, 8.373, 5.008], [1.833, 8.874, 14.59], [7.721, 10.191, 6.07], [9.301, 7.096, 14.158], [3.812, 10.216, 6.317], [1.936, 1.716, 5.828], [1.544, 1.949, 10.386], [3.784, 2.959, 13.02], [5.612, 3.394, 6.421], [0.353, 2.418, 7.917], [10.269, 0.332, 6.424], [8.254, 7.881, 8.245], [9.624, 2.84, 10.081], [8.756, 3.938, 7.68], [3.432, 5.638, 8.127], [9.342, 2.672, 8.511], [4.71, 3.124, 10.487], [3.143, 8.005, 13.968], [5.368, 5.623, 9.78], [4.786, 6.922, 10.57], [5.903, 4.389, 12.444], [0.724, 3.275, 12.407], [1.349, 6.642, 9.784], [0.407, 1.832, 6.379], [3.043, 1.366, 8.097], [9.001, 9.326, 8.228], [4.945, 4.82, 5.998], [0.233, 7.231, 5.329], [1.439, 6.539, 12.675], [9.237, 6.753, 5.767], [3.723, 7.701, 9.602], [8.638, 3.799, 6.053], [2.546, 6.866, 8.752], [3.883, 5.871, 6.572], [1.753, 7.31, 5.855], [2.977, 6.571, 13.167], [6.041, 3.31, 16.442], [7.196, 3.966, 10.21], [9.83, 2.774, 5.552], [2.514, 5.866, 5.677], [5.71, 3.415, 8.025], [1.461, 10.013, 9.432], [5.123, 2.97, 12.088], [7.04, 8.724, 5.851], [8.477, 3.717, 12.59], [1.311, 8.018, 15.843], [8.46, 1.379, 8.033], [5.691, 4.034, 9.546], [9.942, 1.089, 12.083], [4.424, 7.41, 6.597], [7.645, 7.484, 11.16], [5.634, 8.903, 5.047], [7.368, 4.517, 11.753], [0.15, 2.322, 11.261], [9.16, 6.843, 7.39], [8.917, 5.226, 5.34], [1.919, 0.979, 9.193], [8.183, 7.215, 9.663], [3.354, 1.25, 6.529], [6.888, 8.104, 7.373], [3.396, 5.382, 14.196], [7.098, 3.296, 5.756], [4.581, 2.198, 6.017], [8.854, 0.055, 7.183], [6.15, 1.784, 12.322], [4.834, 3.437, 15.366], [1.863, 7.658, 7.474], [6.067, 7.842, 11.038], [2.528, 10.248, 15.109], [3.546, 3.764, 14.441], [8.114, 7.74, 5.105], [9.175, 1.53, 23.938], [9.057, 3.404, 16.543], [8.042, 5.096, 20.356], [6.366, 1.528, 23.989], [9.176, 5.032, 23.936], [8.054, 8.55, 20.32], [1.436, 3.279, 22.177], [3.931, 8.529, 23.939], [8.714, 8.569, 11.701], [8.174, 10.039, 18.184], [1.504, 8.599, 18.821], [10.47, 10.277, 23.565], [2.811, 3.001, 18.304], [4.317, 10.359, 19.838], [3.926, 1.535, 23.934], [3.037, 7.246, 18.124], [7.803, 1.53, 22.466], [8.182, 1.484, 20.366], [3.967, 6.778, 21.98], [6.787, 8.646, 16.348], [9.182, 8.531, 23.939], [8.168, 3.516, 18.378], [5.279, 1.569, 19.889], [3.923, 5.032, 23.94], [6.365, 5.028, 23.99], [3.961, 3.286, 21.98], [9.394, 3.152, 19.913], [5.22, 6.779, 23.565], [7.612, 10.432, 16.238], [2.555, 5.03, 22.464], [4.226, 3.221, 19.778], [9.534, 6.703, 19.914], [4.178, 6.772, 19.846], [6.686, 3.28, 22.176], [10.473, 6.779, 23.561], [2.866, 10.218, 18.295], [0.346, 10.231, 18.348], [5.611, 6.814, 18.236], [0.167, 1.556, 20.113], [9.212, 3.278, 21.982], [6.821, 5.107, 18.658], [1.556, 1.407, 18.685], [7.803, 5.03, 22.465], [6.785, 8.499, 18.694], [9.215, 10.278, 21.981], [1.116, 5.03, 23.987], [7.561, 10.474, 14.084], [9.366, 10.315, 19.867], [1.116, 1.528, 23.992], [6.372, 8.531, 23.991], [6.689, 10.278, 22.173], [5.215, 3.28, 23.563], [8.159, 6.78, 18.36], [7.189, 4.489, 16.285], [6.691, 6.781, 22.179], [5.223, 10.278, 23.564], [1.439, 10.28, 22.177], [3.966, 10.276, 21.982], [0.06, 8.525, 20.242], [9.216, 6.781, 21.979], [5.448, 3.628, 17.927], [2.558, 8.53, 22.465], [2.552, 1.53, 22.466], [2.785, 1.442, 20.335], [2.847, 5.135, 20.15], [1.442, 6.781, 22.171], [0.102, 2.756, 17.765], [10.466, 3.278, 23.565], [2.798, 8.495, 20.366], [7.808, 8.53, 22.466], [1.122, 8.528, 23.988], [5.348, 8.54, 20.156], [5.369, 4.989, 20.046], [1.585, 4.97, 17.983], [0.783, 9.314, 13.366], [6.936, 1.934, 16.265], [9.081, 9.102, 13.709], [0.334, 7.004, 18.267], [0.027, 4.89, 19.738], [10.081, 5.021, 16.086], [0.667, 8.336, 11.023], [7.876, 6.056, 11.89], [9.439, 9.799, 15.709], [4.193, 8.711, 16.581], [10.275, 5.084, 13.655], [5.408, 9.918, 18.048], [9.453, 7.474, 16.41], [8.043, 1.736, 13.164], [2.145, 3.272, 15.058], [1.036, 1.45, 14.219], [3.993, 6.536, 11.914], [9.449, 2.375, 14.837]]}, "structure_after_r2SCAN": {"cell_angstrom": [10.5, 10.5, 29.0], "elements": "Si O Si O O O O O O Si O O Si O O O Si O O O Si O O O Si O O O O O Si O Si Si Si Si Si Si O O O O O Si Si O O O Si O O Si O Si Si O O Si O Si O O O O Si O O O O O Si O O Hf O O O O O O O O Hf Hf O Hf O O Hf O O O O O O O O O Hf Hf Hf Hf Hf Hf Hf O Hf O O O O O Hf Hf Hf Hf O O O Hf O O O Hf O O O Hf O O O O O Hf Hf O O O O Hf O Hf O O O Nd O O In O O O Nd O O Nd Nd O Nd In O Nd O O", "tags": "00101001100001000111111100000101000011100011011011010110011001000110111021122122111211212121211222121211122111121121221122221122221212211212122111111111111111111111", "positions_angstrom": [[4.132, 8.754, 5.709], [2.688, 8.373, 5.008], [1.794, 8.802, 14.532], [7.721, 10.191, 6.07], [9.288, 6.997, 14.06], [3.812, 10.216, 6.317], [1.936, 1.716, 5.828], [1.559, 1.926, 10.363], [3.769, 2.858, 12.942], [5.612, 3.394, 6.421], [0.353, 2.418, 7.917], [10.269, 0.332, 6.424], [8.254, 7.881, 8.245], [9.628, 2.825, 10.079], [8.756, 3.938, 7.68], [3.432, 5.638, 8.127], [9.342, 2.672, 8.511], [4.721, 3.108, 10.458], [3.124, 7.93, 13.954], [5.381, 5.625, 9.759], [4.79, 6.928, 10.54], [5.885, 4.346, 12.449], [0.75, 3.265, 12.38], [1.354, 6.633, 9.77], [0.407, 1.832, 6.379], [3.043, 1.366, 8.097], [9.001, 9.326, 8.228], [4.945, 4.82, 5.998], [0.233, 7.231, 5.329], [1.414, 6.518, 12.609], [9.237, 6.753, 5.767], [3.74, 7.703, 9.56], [8.638, 3.799, 6.053], [2.546, 6.866, 8.752], [3.883, 5.871, 6.572], [1.753, 7.31, 5.855], [2.953, 6.521, 13.11], [6.028, 3.227, 16.321], [7.203, 3.964, 10.232], [9.83, 2.774, 5.552], [2.514, 5.866, 5.677], [5.71, 3.415, 8.025], [1.589, 9.934, 9.537], [5.133, 2.924, 12.058], [7.04, 8.724, 5.851], [8.489, 3.753, 12.628], [1.212, 7.92, 15.728], [8.46, 1.379, 8.033], [5.708, 4.034, 9.552], [9.986, 1.075, 12.058], [4.424, 7.41, 6.597], [7.62, 7.48, 11.121], [5.634, 8.903, 5.047], [7.356, 4.517, 11.786], [0.174, 2.314, 11.244], [9.16, 6.843, 7.39], [8.917, 5.226, 5.34], [2.012, 0.902, 9.257], [8.143, 7.169, 9.627], [3.354, 1.25, 6.529], [6.888, 8.104, 7.373], [3.298, 5.272, 14.085], [7.098, 3.296, 5.756], [4.581, 2.198, 6.017], [8.854, 0.055, 7.183], [6.19, 1.757, 12.256], [4.807, 3.383, 15.26], [1.863, 7.658, 7.474], [6.051, 7.883, 10.984], [2.458, 10.178, 15.073], [3.496, 3.661, 14.358], [8.114, 7.74, 5.105], [9.136, 1.424, 23.818], [9.056, 3.338, 16.467], [7.986, 5.016, 20.226], [6.327, 1.421, 23.868], [9.137, 4.926, 23.816], [8.013, 8.432, 20.188], [1.397, 3.172, 22.056], [3.892, 8.422, 23.819], [8.735, 8.542, 11.617], [8.14, 9.908, 18.058], [1.45, 8.498, 18.717], [10.431, 10.17, 23.445], [2.777, 2.916, 18.194], [4.284, 10.269, 19.728], [3.887, 1.428, 23.814], [2.975, 7.134, 17.987], [7.764, 1.423, 22.345], [8.147, 1.375, 20.226], [3.928, 6.671, 21.859], [6.676, 8.556, 16.202], [9.143, 8.424, 23.819], [8.14, 3.424, 18.264], [5.244, 1.475, 19.781], [3.884, 4.926, 23.82], [6.326, 4.922, 23.869], [3.922, 3.179, 21.859], [9.353, 3.038, 19.811], [5.181, 6.672, 23.445], [7.529, 10.314, 16.152], [2.516, 4.924, 22.343], [4.195, 3.121, 19.661], [9.468, 6.62, 19.795], [4.127, 6.669, 19.726], [6.647, 3.173, 22.056], [10.434, 6.673, 23.44], [2.841, 10.093, 18.151], [0.312, 10.142, 18.242], [5.554, 6.717, 18.121], [0.14, 1.466, 19.99], [9.173, 3.171, 21.862], [6.775, 5.015, 18.542], [1.531, 1.315, 18.567], [7.764, 4.923, 22.345], [6.731, 8.39, 18.576], [9.176, 10.171, 21.861], [1.077, 4.923, 23.866], [7.571, 10.42, 13.988], [9.327, 10.214, 19.75], [1.077, 1.422, 23.872], [6.333, 8.424, 23.87], [6.65, 10.172, 22.053], [5.176, 3.173, 23.443], [8.114, 6.682, 18.202], [7.174, 4.404, 16.169], [6.652, 6.674, 22.058], [5.184, 10.171, 23.443], [1.4, 10.173, 22.057], [3.927, 10.169, 21.862], [0.019, 8.43, 20.135], [9.177, 6.674, 21.859], [5.435, 3.51, 17.809], [2.519, 8.424, 22.345], [2.513, 1.423, 22.346], [2.75, 1.317, 20.2], [2.79, 5.047, 20.016], [1.403, 6.674, 22.051], [0.091, 2.692, 17.662], [10.427, 3.171, 23.445], [2.756, 8.384, 20.239], [7.768, 8.423, 22.346], [1.083, 8.421, 23.868], [5.303, 8.436, 20.031], [5.318, 4.89, 19.924], [1.512, 4.868, 17.984], [0.788, 9.271, 13.282], [6.909, 1.849, 16.104], [9.059, 9.006, 13.663], [0.277, 6.914, 18.156], [-0.034, 4.796, 19.645], [10.089, 4.96, 16.001], [0.632, 8.273, 11.066], [7.786, 6.071, 11.871], [9.37, 9.65, 15.65], [4.104, 8.635, 16.553], [10.338, 5.023, 13.671], [5.392, 9.852, 17.944], [9.424, 7.36, 16.325], [8.058, 1.721, 13.159], [2.106, 3.144, 14.967], [0.993, 1.363, 14.138], [3.993, 6.527, 11.876], [9.478, 2.295, 14.771]]}, "notes_on_the_results": {"known_limit": "Where our DFT code holds a lanthanide's 4f shell in the core, it uses pslibrary's PAW files with an added f projector. That projector was set by agreement with VASP, so a repeat in VASP isn't wholly independent. "}, "run_times": ["melt and quench of 2 cells with the learned potential PET-MAD, 64 runs (164 atoms): 2,383 to 6,488 s each on 4 vCPUs (AMD EPYC, Intel Xeon).", "r²SCAN relaxation in our DFT code, 128 runs (164 atoms): 178 to 1,226 s each on 16 vCPUs (AMD EPYC, Intel Xeon).", "HSE06 single point in our DFT code, 4 runs (164 atoms): 500 to 1,017 s each on 16 vCPUs (AMD EPYC, Intel Xeon)."]}